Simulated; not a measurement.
{"formula": "La7Y2", "space_group": "P-31m", "property": "magnetic moments under pressure", "method": {"name": "r²SCAN, from cells of slightly less and more volume with the shape and atoms relaxed, at 0 K", "program": "dft", "known_error": "In our tests of r²SCAN on three strongly magnetic metals, the net moment's fall with pressure was within 12% of the measured one in two of them, but three times too small in YFe₂, and in 29 crystals whose d ln m/d ln V was 1 or more, another meta-GGA found no magnetic order in half, and typically differed by a factor of two in the rest."}, "notes": ["The remaining notes are on the crystal's structure and ground state.", "r²SCAN can give a metal moments that are too large, or that the real one lacks, and can choose the wrong order."], "values": {"log_moment_slope_with_log_volume": 2.16, "hydrostatic_bulk_modulus_GPa": 23.5}, "structure": {"cell": {"a": 6.532, "c": 9.135}, "sites": [["La", "1a", 0, 0, 0], ["La", "6k", 0.3346, 0, 0.3325], ["Y", "2c", "1/3", "2/3", 0]], "relaxed_in": "r²SCAN", "starting_structure": "a calculated one from the Alexandria database"}, "ground_state": {"method": "r²SCAN", "program": "dft", "energy_above_hull_meV_per_atom": 17, "magnetic_order": "ferromagnetic"}, "notes_on_the_results": {"notes": ["With 2% less and more volume (steps of 0.02 in ln V), and the shape and atoms relaxed, in the same magnetic order, the pressure changes by +0.47 and −0.47 GPa, which is a bulk modulus of 23.5 GPa. Each 1% of volume changes a by 0.34% and c by 0.32%.", "The integral of the spin density's size, which is 0.72 μB per atom, changes by −4.71% when squeezed and by +3.93% when stretched, so d ln m/d ln V is 2.16. The net moment changes by −0.128 and +0.100 μB per formula unit."]}, "run_times": {"this_property": ["r²SCAN relaxation in a fixed cell, 5 runs (9 atoms, 294 k-points, spin-polarised): from 24 s to 72 s (both of those: 1 step) on 16 vCPUs, summing to 4.3 min."]}}